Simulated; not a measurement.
{"formula": "CaMg3Rh4", "space_group": "P4/mmm", "property": "optical response and colour of a metal", "method": {"name": "r²SCAN", "program": "dft", "known_error": "In our tests on 21 metals, its reflectance near 633 nm missed the measured one by 4 percentage points in the median, but by 19 to 28 in copper, TiN and AuAl₂, and in an earlier test by 38 in VN."}, "notes": ["The spectrum is that of independent particles, without local fields or spin–orbit coupling. The free electrons' damping isn't calculated, but taken as 0.1 eV. The transitions between bands are smeared by 0.1 eV, and their lifetimes, which would smooth peaks and dips, are left out.", "A reflectance is a flat surface's at normal incidence, and the colour is that of its mirror reflection in daylight. They and ε are means over polarisations. The film is free-standing and has that mean ε, and the sunlight is AM1.5G. The sphere is far smaller than the wavelength, and a value for a range is a mean over photon energy.", "The lowest plasmon is taken as the first energy at which ε₁ rises through zero with an ε₂ under 2, or under 5 if that zero is sharp. The strongest peak of energy loss can lie far higher. Over 8 eV ε₁ often grazes zero, so the plasmon can be many eV wide, and another zero could have counted. Its energy hasn't been tested against measurement."], "values": {"unscreened_plasma_energy_of_free_electrons_eV": 5.94, "polarisation_of_plasmon_and_onset": "none, as they are those of the mean ε", "lowest_plasmon_eV": 12.48, "interband_onset_eV": null, "reflectance_percent": {"450 nm": 51, "550 nm": 54, "633 nm": 56, "650 nm": 57}, "permittivity_at_633_nm": {"ε1": -5.3, "ε2": 12}, "interband_ε2": {"0.5 eV": 56, "0.75 eV": 39, "1 eV": 23, "1.25 eV": 13, "1.5 eV": 10, "2 eV": 11, "3 eV": 7.8, "5 eV": 5.1}, "plasmonic_quality_−ε1/ε2_at_633_nm": 0.45, "colour_CIELAB": {"L*": 79, "a*": 1, "b*": 3, "C*": 3}, "sunlight_absorbed_by_an_opaque_piece_percent": 33, "daylight_through_a_10_nm_film_percent": 36, "width_of_hyperbolic_range_eV": 0.0, "absorption_of_a_small_sphere_in_water_um2_per_um3": {"400 to 700 nm": 26, "700 to 1350 nm": 5.7}, "mean_interband_ε2_from_800_to_2500_nm": 26}, "structure": {"cell": {"a": 4.473, "c": 6.358}, "sites": [["Ca", "1a", 0, 0, 0], ["Mg", "1b", 0, 0, 0.5], ["Mg", "1c", 0.5, 0.5, 0], ["Mg", "1d", 0.5, 0.5, 0.5], ["Rh", "4i", 0, 0.5, 0.2653]], "relaxed_in": "r²SCAN", "starting_structure": "a calculated one from the Alexandria database"}, "ground_state": {"method": "r²SCAN", "program": "dft", "energy_above_hull_meV_per_atom": 82, "magnetic_order": "none"}, "notes_on_the_results": {"notes": ["The free electrons' plasma energy is 5.94 eV (5.9 across c and 6.0 along c). The mean ε₁ first rises through zero at 6.30 eV, but with an ε₂ of 3.1 that is too damped to count as a plasmon. With such a loss a zero counts only if its width is under a fifth of its energy, and this one's width is 2.07 eV. The lowest zero that is sharp, or has little loss, is the plasmon at 12.48 eV.", "Up to 8 eV, the mean ε₂ of the transitions between bands has a local peak of 4.1 at 6.8 eV. It is already over 1 at 0.3 eV, the lowest energy that is looked at, so no onset is given. A clear window, in which it stays under 1 just above the plasmon, is looked for only where the plasmon lies under 5 eV.", "At 633 nm, depending on the polarisation, it reflects 55% across c and 58% along c, a contrast of 3 points.", "The absorption of a small sphere of it in water has no strong, clear peak between 0.5 and 5 eV, but rises to 80 μm² per μm³ by 5 eV. The sphere's plasmon needs ε₁ near −3.5 and a small ε₂.", "From 7.16 eV to 8 eV, the highest that is looked at, ε₁ is negative for one polarisation and positive for another, and that is the widest of several such stretches. But to count as hyperbolic it has to be larger in size than ε₂ in both, and no such range is 0.05 eV wide. Within that stretch it comes nearest at 7.99 eV, where ε is 0.75 + 3.2i across c and −0.74 + 3.1i along c."]}, "run_times": {"this_property": ["r²SCAN single point with independent-particle optics (8 atoms, 490 k-points, 245-point k-mesh for the optics, 120 bands, k·p interpolation between the k-points): 97 s on 4 vCPUs (Intel Xeon)."]}}